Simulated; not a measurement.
{"formula": "SbAs2P", "space_group": "R3m", "property": "optical response and colour of a metal", "method": {"name": "r²SCAN+rVV10", "program": "dft", "known_error": "In our tests on 21 metals, its reflectance near 633 nm missed the measured one by 4 percentage points in the median, but by 19 to 28 in copper, TiN and AuAl₂, and in an earlier test by 38 in VN."}, "notes": ["The spectrum is that of independent particles, without local fields or spin–orbit coupling. The free electrons' damping isn't calculated, but taken as 0.1 eV. The transitions between bands are smeared by 0.1 eV, and their lifetimes, which would smooth peaks and dips, are left out.", "A reflectance is a flat surface's at normal incidence, and the colour is that of its mirror reflection in daylight. They and ε are means over polarisations. The film is free-standing and has that mean ε, and the sunlight is AM1.5G. The sphere is far smaller than the wavelength, and a value for a range is a mean over photon energy.", "Local fields would change ε most for light polarised perpendicular to its layers.", "The lowest plasmon is taken as the first energy at which ε₁ rises through zero with an ε₂ under 2, or under 5 if that zero is sharp. The strongest peak of energy loss can lie far higher. Over 8 eV ε₁ often grazes zero, so the plasmon can be many eV wide, and another zero could have counted. Its energy hasn't been tested against measurement."], "structure": {"cell": {"a": 3.848, "c": 21.116}, "sites": [["Sb", "3a", 0, 0, 0], ["As", "3a", 0, 0, 0.2198], ["As", "3a", 0, 0, 0.4941], ["P", "3a", 0, 0, 0.7306]], "relaxed_in": "r²SCAN+rVV10", "starting_structure": "a calculated one from the Alexandria database"}, "values": {"unscreened_plasma_energy_of_free_electrons_eV": 2.25, "polarisation_of_plasmon_and_onset": "none, as they are those of the mean ε", "lowest_plasmon_eV": 18.26, "interband_onset_eV": null, "reflectance_percent": {"450 nm": 60, "550 nm": 58, "633 nm": 58, "650 nm": 58}, "permittivity_at_633_nm": {"ε1": 8.6, "ε2": 32}, "interband_ε2": {"0.5 eV": 53, "0.75 eV": 40, "1 eV": 34, "1.25 eV": 35, "1.5 eV": 34, "2 eV": 32, "3 eV": 35, "5 eV": 7.5}, "colour_CIELAB": {"L*": 81, "a*": 1, "b*": -2, "C*": 2}, "sunlight_absorbed_by_an_opaque_piece_percent": 41, "daylight_through_a_10_nm_film_percent": 14, "width_of_hyperbolic_range_eV": 0.0, "absorption_of_a_small_sphere_in_water_um2_per_um3": {"400 to 700 nm": 7.3, "700 to 1350 nm": 2.9}, "mean_interband_ε2_from_800_to_2500_nm": 38}, "ground_state": {"method": "r²SCAN+rVV10", "program": "dft", "energy_above_hull_meV_per_atom": 63, "magnetic_order": "none"}, "notes_on_the_results": {"notes": ["The free electrons' plasma energy is 2.25 eV (2.2 across c and 2.3 along c). The mean ε₁ first rises through zero at 0.22 eV, but with an ε₂ of 80 that is too damped to count as a plasmon. The lowest zero that is sharp, or has little loss, is the plasmon at 18.26 eV.", "Up to 8 eV, the mean ε₂ of the transitions between bands has local peaks of 55 at 0.4 eV and 36 at 3.0 eV. It is already over 1 at 0.3 eV, the lowest energy that is looked at, so no onset is given. A clear window, in which it stays under 1 just above the plasmon, is looked for only where the plasmon lies under 5 eV.", "At 633 nm, by axis, ε is 3.1 + 37i across c and 20 + 21i along c. Depending on the polarisation, it reflects 62% across c and 50% along c, a contrast of 12 points.", "The absorption of a small sphere of it in water has no strong, clear peak between 0.5 and 5 eV, but rises to 69 μm² per μm³ by 5 eV. The sphere's plasmon needs ε₁ near −3.5 and a small ε₂.", "From 2.26 eV to 3.01 eV, ε₁ is negative for one polarisation and positive for another. But to count as hyperbolic it has to be larger in size than ε₂ in both, and no such range is 0.05 eV wide. Within that stretch it comes nearest at 2.93 eV, where ε is −6.6 + 30i across c and 10 + 47i along c."]}, "run_times": {"this_property": ["r²SCAN+rVV10 single point with independent-particle optics (4 atoms, 722 k-points, 361-point k-mesh for the optics, 53 bands, k·p interpolation between the k-points): 32 s on 4 vCPUs (AMD EPYC)."]}}